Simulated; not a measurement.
{"formula": "AsSBr", "space_group": "P2_1/c", "property": "spin–orbit splittings at the band edges", "method": {"name": "r²SCAN with spin–orbit coupling", "program": "dft", "known_error": "In our tests on 11 semiconductors with no atom heavier than tellurium, r²SCAN's split-off energies were typically 5% under the measured ones (in Carrier and Wei, arXiv:cond-mat/0403409), while its gaps are usually too narrow, and its spin splittings have had only one test against measurement (Sakano et al., arXiv:1205.3005)."}, "notes": ["The bands, and so the gap, were made self-consistent with spin–orbit coupling, with no atom moved.", "The crystal has an inversion, which with time reversal keeps every level twofold, so no band's spins are split.", "Coordinates of k are in the reciprocal axes of the conventional cell.", "The remaining notes are on the crystal's structure and ground state.", "The gap in r²SCAN+rVV10 is typically 20 to 30% too narrow, by our tests."], "structure": {"cell": {"a": 8.374, "b": 4.098, "c": 12.841, "beta": 134.98}, "sites": [["As", "4e", 0.0032, 0.1555, 0.3615], ["S", "4e", 0.2191, 0.0388, 0.3192], ["Br", "4e", 0.3052, 0.4824, 0.5789]], "relaxed_in": "r²SCAN+rVV10", "starting_structure": "a calculated one from the Open Quantum Materials Database"}, "values": {"r²SCAN_gap_without_the_coupling_eV": 2.17, "r²SCAN_gap_with_the_coupling_eV": 2.15, "valence_top_at": "Γ", "conduction_bottom_at": "zone-boundary point k = (0.5, 0, −1)", "valence_spin_splitting_meV": 0, "valence_spin_splitting_coefficient_α_eV_Å": 0, "conduction_spin_splitting_meV": 0, "conduction_spin_splitting_coefficient_α_eV_Å": 0}, "measured": ["Measured on AsSBr (phase not stated): band gap 2.5 eV (thermal gap from conductivity, conductivity versus temperature).", "Measured on AsSBr (phase not stated): optical gap 2.67 eV (absorption edge)."], "ground_state": {"method": "r²SCAN+rVV10", "program": "dft", "energy_above_hull_meV_per_atom": 0, "magnetic_order": "none"}, "notes_on_the_results": {"notes": ["Without the coupling, neither edge is a threefold level that lies clear of the other bands, so no split-off energy is given."]}, "run_times": {"this_property": ["r²SCAN single point, 2 runs (12 atoms): 8 s (36 k-points) and 14 s (120 k-points) on 4 vCPUs (AMD EPYC).", "r²SCAN single point with band energies (12 atoms, 36 k-points, bands at 93 k-points): 9 s on 16 vCPUs (AMD EPYC).", "r²SCAN single point with band energies, 2 runs (12 atoms, 36 k-points): 10 s (bands at 8 k-points) and 12 s (bands at 30 k-points) on 4 vCPUs.", "r²SCAN+SOC single point with band energies (12 atoms, 36 k-points, with a search for the band edges over many further k-points): 10 s on 16 vCPUs (AMD EPYC).", "Together these used 8.0 vCPU-minutes."]}}